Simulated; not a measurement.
{"formula": "K2Be3SiAs4", "space_group": "C222", "property": "elastic stiffness", "method": {"name": "r²SCAN, from the stresses under strains of about 1% with the atoms relaxed, at 0 K", "program": "dft", "known_error": "In our tests of r²SCAN on semiconductors and insulators without moments, the bulk modulus was typically 6% from the measured one (167 crystals), and the shear modulus 4%, mostly too high (57)."}, "notes": ["The constants are the independent ones, in Voigt's notation, with x along a and y in the plane of a and b.", "The first three moduli are a polycrystal's, as Hill's means of Reuss's and Voigt's bounds, and they give the sound speeds and the Debye temperature. The hydrostatic bulk modulus is a single crystal's, in the limit of zero pressure. The minimum conductivity is Cahill's estimate of what vibrations alone would carry in the same solid fully disordered, at high temperature, and isn't the crystal's.", "An elastically stable crystal can still have unstable vibrations.", "The remaining notes are on the crystal's structure and ground state.", "The gap in r²SCAN is typically 20 to 30% too narrow, by our tests."], "values": {"bulk_modulus_GPa": 41.2, "shear_modulus_GPa": 24.3, "young_modulus_GPa": 60.8, "poisson_ratio": 0.25, "elastically_stable": true, "elastic_constants_GPa": {"C11": 80.9, "C12": 15.0, "C13": 52.1, "C22": 61.2, "C23": 14.8, "C33": 81.0, "C44": 17.0, "C55": 55.8, "C66": 17.4}, "density_g_per_cm3": 3.52, "hydrostatic_bulk_modulus_GPa": 39.3, "bulk_modulus_bounds_GPa": [39.3, 43.0], "shear_modulus_bounds_GPa": [21.1, 27.5], "universal_anisotropy_index": 1.6, "bulk_over_shear_modulus": 1.7, "young_moduli_along_x_y_z_GPa": [46.9, 57.9, 47.0], "linear_compressibilities_along_x_y_z_per_TPa": [5.98, 13.4, 6.05], "longitudinal_sound_speed_km_per_s": 4.57, "transverse_sound_speed_km_per_s": 2.62, "mean_sound_speed_km_per_s": 2.91, "debye_temperature_K": 318, "minimum_lattice_thermal_conductivity_W_per_m_K": 0.73}, "structure": {"cell": {"a": 5.342, "b": 14.302, "c": 5.344}, "sites": [["K", "4k", 0.25, 0.25, 0.2538], ["Be", "2a", 0, 0, 0], ["Be", "2b", 0, 0.5, 0], ["Be", "2c", 0.5, 0, 0.5], ["Si", "2d", 0, 0, 0.5], ["As", "8l", 0.2484, 0.4027, 0.752]], "relaxed_in": "r²SCAN", "starting_structure": "a calculated one, made by putting other elements into a structure from the Materials Project or the Crystallography Open Database and relaxing it with the learned potential PET-OMat"}, "ground_state": {"method": "r²SCAN", "program": "dft", "energy_above_hull_meV_per_atom": 2, "magnetic_order": "none"}, "run_times": {"this_property": ["r²SCAN relaxation in a fixed cell for the elastic constants, 7 runs (10 atoms, 120 k-points): from 8 s (1 step) to 29 s (5 steps) on 16 vCPUs (Intel Xeon), summing to 2.3 min."]}}